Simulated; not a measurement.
{"formula": "BaGaB4O8(OH)·H2O", "space_group": "P-1", "property": "spin–orbit splittings at the band edges", "method": {"name": "r²SCAN with spin–orbit coupling", "program": "dft", "known_error": "In our tests on 11 semiconductors with no atom heavier than tellurium, r²SCAN's split-off energies were typically 5% under the measured ones (in Carrier and Wei, arXiv:cond-mat/0403409), while its gaps are usually too narrow, and its spin splittings have had only one test against measurement (Sakano et al., arXiv:1205.3005)."}, "notes": ["The bands, and so the gap, were made self-consistent with spin–orbit coupling, with no atom moved.", "The crystal has an inversion, which with time reversal keeps every level twofold, so no band's spins are split.", "Coordinates of k are in the reciprocal axes of the conventional cell.", "The remaining notes are on the crystal's structure and ground state.", "The gap in r²SCAN is typically 20 to 30% too narrow, by our tests."], "structure": {"cell": {"a": 7.092, "b": 7.143, "c": 9.865, "alpha": 106.91, "beta": 91.11, "gamma": 119.21}, "sites": [["Ba", "2i", 0.0793, 0.2934, 0.2065], ["Ga", "2i", 0.3918, 0.9098, 0.1184], ["H", "2i", 0.1416, 0.3301, 0.5282], ["H", "2i", 0.152, 0.1066, 0.4706], ["H", "2i", 0.3786, 0.8253, 0.4042], ["B", "2i", 0.0632, 0.2513, 0.8556], ["B", "2i", 0.2993, 0.6002, 0.7941], ["B", "2i", 0.3741, 0.7619, 0.5902], ["B", "2i", 0.4421, 0.3664, 0.8454], ["O", "2i", 0.0893, 0.4311, 0.8208], ["O", "2i", 0.086, 0.1856, 0.446], ["O", "2i", 0.118, 0.8904, 0.1025], ["O", "2i", 0.2333, 0.2043, 0.856], ["O", "2i", 0.2471, 0.5945, 0.6471], ["O", "2i", 0.3164, 0.6969, 0.4422], ["O", "2i", 0.3664, 0.8247, 0.8987], ["O", "2i", 0.379, 0.6433, 0.1197], ["O", "2i", 0.4613, 0.028, 0.3281], ["O", "2i", 0.47, 0.5428, 0.8034]], "relaxed_in": "r²SCAN", "starting_structure": "a measured one from the Crystallography Open Database"}, "values": {"r²SCAN_gap_without_the_coupling_eV": 5.68, "r²SCAN_gap_with_the_coupling_eV": 5.68, "valence_top_at": "near k = (0, 0.04, −0.17)", "conduction_bottom_at": "Γ", "valence_spin_splitting_meV": 0, "valence_spin_splitting_coefficient_α_eV_Å": 0, "conduction_spin_splitting_meV": 0, "conduction_spin_splitting_coefficient_α_eV_Å": 0}, "ground_state": {"method": "r²SCAN", "program": "dft", "energy_above_hull_meV_per_atom": 1, "magnetic_order": "none"}, "notes_on_the_results": {"notes": ["Without the coupling, neither edge is a threefold level that lies clear of the other bands, so no split-off energy is given."]}, "run_times": {"this_property": ["r²SCAN+SOC single point with band energies (38 atoms, 32 k-points, with a search for the band edges over many further k-points): 39 s on 16 vCPUs (AMD EPYC)."]}}